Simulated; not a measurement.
{"formula": "SrGa2S4", "space_group": "Fddd", "property": "refractive index and optical absorption", "method": {"name": "r²SCAN by independent particles, moved to HSE06's gap, without excitons, local fields, phonons or spin–orbit coupling", "program": "dft", "known_error": "In our tests on 54 crystals with direct gaps over 1.2 eV, it missed the refractive index measured below the gap by 3% on average, while Abbe numbers were about a quarter too high, and absorption near the edge was often only half the measured."}, "notes": ["The onsets share the error of HSE06's gap. In our tests on 150 semiconductors to which it gave 1 to 4 eV, HSE06 missed the measured gap by 0.3 eV on average, and was up to about 1 eV too narrow in ionic ones.", "Coordinates of k are in the reciprocal axes of the conventional cell.", "The remaining notes are on the crystal's structure and ground state.", "The gap in r²SCAN is typically 20 to 30% too narrow, by our tests."], "structure": {"origin_choice": 2, "cell": {"a": 12.257, "b": 20.592, "c": 21.041}, "sites": [["Sr", "8a", 0.125, 0.125, 0.125], ["Sr", "8b", 0.125, 0.125, 0.625], ["Sr", "16g", 0.125, 0.125, 0.3733], ["Ga", "32h", 0.0858, 0.3037, 0.2498], ["Ga", "32h", 0.1235, 0.2627, 0.7505], ["S", "32h", 0.0011, 0, 0.9182], ["S", "32h", 0.0012, 0.2503, 0.6685], ["S", "32h", 0.0062, 0.3451, 0.499], ["S", "32h", 0.0149, 0.0773, 0.751]], "relaxed_in": "r²SCAN", "starting_structure": "a calculated one from the Materials Project"}, "values": {"refractive_index_at_long_wavelengths": 2.2, "electronic_permittivity": 4.84, "refractive_index_at_589_nm": 2.28, "refractive_index_at_589_nm_by_polarisation": {"along a": 2.35, "along b": 2.27, "along c": 2.21}, "birefringence_at_long_wavelengths": 0.13, "birefringence_at_589_nm": 0.148, "abbe_number": 22, "onset_of_direct_absorption_at_1_per_μm_eV": 4.42, "onset_above_band_gap_eV": 0.43, "onset_of_direct_absorption_at_10_per_μm_eV": 4.72, "direct_absorption_at_589_nm_per_μm": 0, "efficiency_of_an_ideal_solar_cell_0.5_μm_thick_by_direct_absorption_percent": 0.0}, "ground_state": {"method": "r²SCAN", "program": "dft", "energy_above_hull_meV_per_atom": 0, "magnetic_order": "none"}, "notes_on_the_results": {"notes": ["Every transition is moved up by 0.72 eV, which makes the least direct gap 4.01 eV, as in HSE06. That is also its band gap, to within 0.02 eV.", "The transition across r²SCAN's least direct gap, at a point near k = (0, 0.33, 0), is forbidden or nearly so: its Kane energy 2|p|²/m is under 0.01 eV. The first transition at that point whose mean Kane energy is 1 eV or more lies 0.45 eV higher.", "Direct absorption that is under 1 per μm, but can still matter in a thick piece, begins at the least direct gap of 4.01 eV.", "Some polarisation reaches 1 per μm at 4.39 eV, and at 4.51 eV all of them do, a spread of 0.12 eV. By axis, it is first reached at 4.42 eV along a, 4.51 eV along b and 4.39 eV along c.", "Up to 11 eV, the mean ε₂, smoothed, has a peak of 9.7 at 7.3 eV."]}, "run_times": {"this_property": ["HSE06 single point with band energies (56 atoms, 4 k-points, bands at 5 k-points): 1.7 min on 32 vCPUs (Intel Xeon).", "r²SCAN single point with independent-particle optics, 2 runs (56 atoms, 16 k-points): 56 s (1 k-point for the optics, 148 empty bands) and 32 min (283 empty bands) on 16 vCPUs.", "Together these used 9.7 vCPU-hours."]}}